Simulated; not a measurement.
{"formula": "GeSi3", "space_group": "P-4m2", "property": "a dopant's or impurity's charge states, levels and formation energy", "of": {"defect": "Sn on Ge's site"}, "series": ["Guests on Ge's site in GeSi3 (P-4m2)", "Sn on Ge's site in different crystals"], "results": {"r²SCAN": {"method": {"name": "r²SCAN supercell at one k-point, searched from several starting structures in PBEsol, corrected for its size, and set against HSE06's band edges, with the energies of the states that are stable or nearly so from a larger supercell of 96 atoms at four k-points", "program": "VASP 6.6.1 for the supercells and the alignment of the band edges, and our DFT code for the host's permittivities, gap in HSE06 and competing phases, with our own scripts for the search, the relaxations and the size correction", "known_error": "As it's run here, against 16 measured levels of s and p elements on a site (12 in Si or Ge), this method was 0.09 eV off on average, or 7% of the gap (34% at worst), where guessing mid-gap is 31% off. That passed our mark. It gave no value for 2 more. For impurities of all sorts it missed our pass mark in Ge, since it lacked over a fifth of the levels and it often mistook the change from one guest to another: 29 levels were 24% of the gap off on average, and mostly too high. The tests of the method as it's run here weren't blind: the calculation, and our rules for which values count, were refined after results on those cases had been seen, though nothing was fitted to them. Formation energies were checked only for 8 interstitial 3d metals in Si, and were 0.43 eV (16%) from measured ones on average, and mostly too low.", "formation_energies": "They are VASP's, all raised by 0.01 eV, which is our DFT code's difference from it on single points at a charge of 0, each with its own elements. That is because VASP's PAW files here are lighter."}, "values": {"host_band_gap_in_HSE06_eV": 0.92, "stable_charges": [0], "transition_levels": [], "formation_energy_with_fermi_level_at_valence_band_top_eV": {"0": 0.58}, "formation_energy_with_fermi_level_in_mid_gap_eV": 0.58, "growth_for_these_energies": {"favours_the_defect": "most", "chemical_potentials_from_elements_at_0_K_eV": {"Sn": 0.0, "Ge": 0.0}, "in_equilibrium_with": ["the phases into which the crystal would decompose, in its place", "elemental Ge", "elemental Sn"]}}, "bader_charges": {"method": "Bader's partition of r²SCAN's density in our DFT code, on VASP's structures and spins, in units of e. They are usually much smaller than formal charges.", "doubt": "For this defect, or for many in silicon, our DFT code warned of the partition, or left some electrons in basins without a nucleus. So all these charges may be far off.", "by_the_cell's_charge": {"0": {"guest": 0.17, "atom_that_it_replaces": -0.37, "nearest_neighbours": [{"element": "Si", "count": 4, "mean_charge": 0.0, "in_the_perfect_crystal": 0.16}]}}}, "second_code": {"method": "Our DFT code repeated the stable states in r²SCAN as single points on VASP's structures and spins, with its own PAW files and its own energies of the elements. It then searched each for a lower electronic state, with the spin free and the atoms held. The structures, the band edges, any change in a larger supercell and any hydrogen-like estimate are taken from the first calculation, so those aren't checked.", "formation_energy_from_the_elements_in_mid_gap": {"VASP_eV": 0.57, "dft_eV": 0.58, "difference_as_percent": 2.1}, "search_by_charge": {"0": "It found no state more than 0.05 eV lower."}}}, "HSE06": {"method": {"name": "HSE06 supercell at one k-point, with the atoms relaxed from where r²SCAN left them after a search in PBEsol, and corrected for its size, with r²SCAN's changes of energy in a larger supercell of 96 atoms at four k-points", "program": "Our DFT code, after the semilocal runs in VASP 6.6.1, with our own scripts for the search, the relaxations and the size correction", "known_error": "As it's run here, against 18 measured levels of s and p elements on a site (13 in Si or Ge), this method was 0.08 eV off on average, or 9% of the gap (36% at worst), and mostly too high, where guessing mid-gap is 32% off. That passed our mark. For impurities of all sorts it missed our pass mark in Ge, since it lacked over a fifth of the levels and it often mistook the change from one guest to another: 30 levels were 24% of the gap off on average, and mostly too high. The tests of the method as it's run here weren't blind: the calculation, and our rules for which values count, were refined after results on those cases had been seen, though nothing was fitted to them."}, "values": {"host_band_gap_eV": 0.91, "stable_charges": [0], "transition_levels": []}}, "DD-RSH-CAM": {"method": {"name": "DD-RSH-CAM supercell at one k-point, with the atoms relaxed from where r²SCAN left them after a search in PBEsol, and corrected for its size, with r²SCAN's changes of energy in a larger supercell of 96 atoms at four k-points", "program": "Our DFT code, after the semilocal runs in VASP 6.6.1, with our own scripts for the search, the relaxations and the size correction", "known_error": "As it's run here, against 16 measured levels of s and p elements on a site (13 in Si or Ge), this method was 0.10 eV off on average, or 10% of the gap (42% at worst), and mostly too high, where guessing mid-gap is 31% off. That passed our mark. It gave no value for 2 more. For impurities of all sorts it missed our pass mark in Ge, since it lacked over a fifth of the levels and it often mistook the change from one guest to another: 30 levels were 23% of the gap off on average, and mostly too high. The tests of the method as it's run here weren't blind: the calculation, and our rules for which values count, were refined after results on those cases had been seen, though nothing was fitted to them."}, "values": {"host_band_gap_eV": 0.86, "stable_charges": [0], "transition_levels": []}}}, "agreement": "The functionals r²SCAN, HSE06 and DD-RSH-CAM agree that this defect stays neutral, with no donor or acceptor level. These results aren't independent: the hybrids start from r²SCAN's structures and spins, or from each other's, and try no other charge, and r²SCAN takes HSE06's band edges.", "formation_energy_from_the_elements_in_mid_gap": {"about": "The guest comes from its element at 0 K, and any atom that it replaces returns to its own, so no compound limits their chemical potentials. The Fermi level is in the middle of HSE06's gap, and each method has its own lowest charge there. The elements have r²SCAN's structures and magnetic orders in each method, but for weak moments and moves worth under 0.05 eV, and any change that r²SCAN found in a larger supercell is added in each. Unless it's noted otherwise, the r²SCAN and rev-vdW-DF2 values are VASP's, shifted by our DFT code's difference from it on single points in r²SCAN. The HSE06 value comes from the same code and supercells as its levels, with no dispersion forces. The rev-vdW-DF2 value comes from single points in VASP on r²SCAN's structures and spins, at each charge within 0.5 eV of the lowest in r²SCAN. HSE06's and rev-vdW-DF2's formation energies haven't been checked against measurements.", "r²SCAN": {"program": "VASP, shifted towards our DFT code", "charge": 0, "energy_eV": 0.58}, "HSE06": {"program": "our DFT code", "charge": 0, "energy_eV": 0.57, "by_charge_with_fermi_level_at_valence_band_top_eV": {"0": 0.57}}, "rev-vdW-DF2": {"program": "VASP, shifted towards our DFT code", "charge": 0, "energy_eV": 0.61}, "agreement": {"on_the_sign": "they agree", "spread_eV": 0.04, "spread_as_percent_of_the_mean_size": 7}}, "explaining_quantities": {"about": "These are for the first supercell, and the charges that came out stable, except those whose energy is only an estimate. Each functional relaxes from the last one's structure, and stops once it's predicted to gain under 8 meV more (16 in r²SCAN, after its first step), so distances may be a few hundredths of an Å off its own minimum, or still the last one's. One k-point can split bonds that should be equal, by as much as 6% for a soft centre in a narrow gap, and so a splitting of that size doesn't show a real distortion. A guest's move off its site may be false too. Orbitals are Kohn–Sham ones at the supercell's one k-point, which misses the band edges, and count from that functional's own valence-band top with no correction for the cell's charge, so they aren't transition levels. The nearest atoms needn't all be bonded.", "host_band_edges_on_r²SCAN's_structure_with_the_mean_potentials_aligned": {"r²SCAN": {"valence_band_top_eV": 0.0, "conduction_band_bottom_eV": 0.57}, "HSE06": {"valence_band_top_eV": -0.23, "conduction_band_bottom_eV": 0.69}}, "host_static_permittivity_in_r²SCAN_principal_values": [12.4, 12.4, 12.4], "r²SCAN": {"moments_and_shares": "within VASP's atomic spheres", "nearest_atoms_of_the_replaced_atom_Å": {"Si": [2.39, 2.39, 2.4, 2.4]}, "by_charge": {"0": {"no_atom_moved_in_this_functional": true, "nearest_atoms_Å": {"Si": [2.53, 2.53, 2.54, 2.54]}, "guest_off_its_site_Å": 0.0, "largest_move_of_a_host_atom_Å": 0.14, "the_cell's_moment_μB": 0, "highest_filled_orbital": {"eV": -0.18, "percent_on_the_guest": 6}, "lowest_empty_orbital": {"eV": 1.12, "percent_on_the_guest": 4}}}}, "HSE06": {"moments_and_shares": "Hirshfeld's and Voronoi's, in our DFT code", "nearest_atoms_of_the_replaced_atom_Å": {"Si": [2.39, 2.39, 2.4, 2.4]}, "by_charge": {"0": {"no_atom_moved_in_this_functional": true, "nearest_atoms_Å": {"Si": [2.53, 2.53, 2.54, 2.54]}, "guest_off_its_site_Å": 0.0, "largest_move_of_a_host_atom_Å": 0.14, "the_cell's_moment_μB": 0, "highest_filled_orbital": {"eV": -0.22, "percent_on_the_guest": 4}, "lowest_empty_orbital": {"eV": 1.49, "percent_on_the_guest": 2}}}}, "DD-RSH-CAM": {"moments_and_shares": "Hirshfeld's and Voronoi's, in our DFT code", "nearest_atoms_of_the_replaced_atom_Å": {"Si": [2.39, 2.39, 2.4, 2.4]}, "by_charge": {"0": {"no_atom_moved_in_this_functional": true, "nearest_atoms_Å": {"Si": [2.53, 2.53, 2.54, 2.54]}, "guest_off_its_site_Å": 0.0, "largest_move_of_a_host_atom_Å": 0.14, "the_cell's_moment_μB": 0, "highest_filled_orbital": {"eV": -0.21, "percent_on_the_guest": 4}, "lowest_empty_orbital": {"eV": 1.42, "percent_on_the_guest": 1}}}}}, "structure": {"host": {"relaxed_in": "r²SCAN", "relaxed_by": "our DFT code", "cell": {"a": 3.886, "c": 5.493}, "sites": [["Ge", "1a", 0, 0, 0], ["Si", "1c", 0.5, 0.5, 0.5], ["Si", "2g", 0, 0.5, 0.2549]], "starting_structure": "an ordered model of a disordered alloy, made by putting other elements into a structure from the Materials Project or the Crystallography Open Database and relaxing it with the learned potential PET-OMat"}, "defect_in_r²SCAN": {"supercell_vectors_Å": [[-3.886, -7.771, -5.493], [3.886, -7.771, 5.493], [-7.771, 3.886, 5.493]], "the_16_nearest_atoms_from_the_guest_by_charge_Å": {"0": [["Si", 0.0, 2.04, 1.49], ["Si", 0.0, -2.05, 1.49], ["Si", -2.05, -0.01, -1.5], ["Si", 2.06, 0.0, -1.49], ["Ge", 0.01, -3.9, 0.01], ["Ge", -0.01, 3.9, 0.0], ["Ge", 3.91, 0.01, 0.02], ["Ge", -3.92, -0.01, -0.01], ["Si", 1.96, -1.96, -2.77], ["Si", 1.96, 1.96, -2.77], ["Si", 1.96, -1.96, 2.78], ["Si", -1.96, -1.96, 2.78], ["Si", -1.97, 1.96, -2.78], ["Si", -1.96, 1.96, 2.78], ["Si", -1.97, -1.96, -2.78], ["Si", 1.96, 1.97, 2.78]]}}}, "notes": {"on all the methods": ["Charges from +2 to −2 were calculated, in a supercell of 48 atoms whose images lie 10.3 Å apart. There, at one mean-value k-point, away from Γ, VASP relaxed 17 defect structures with PBEsol, and then, with r²SCAN, the best at each charge that the defect held. A relaxation stops, often at its first step in the second functional, once it is predicted to gain under 4 meV more in the first or 8 meV in the second (16 after its first step), and that gain is counted. One that runs out of steps may have up to 50 meV left. The size correction (after Kumagai and Oba) uses a static permittivity of 12.4. Of the structures in PBEsol, 4 began from random distortions, at a charge of 0. Where PBEsol left other forms near the best there, the lowest few were relaxed in r²SCAN too. That stage found no clearly lower state that is counted.", "At a charge of 0, it has 4 Si at 2.54 Å, where Ge had 4 Si at 2.39 Å.", "An electron that might trap itself beside it wasn't sought.", "Only the nearest neighbours are listed, so longer bonds may be left out.", "Every value leaves out spin–orbit coupling, which in r²SCAN narrows the host's gap by 0.04 eV (7%).", "The host was relaxed with its symmetry kept. On a coarser k-mesh that both codes took, VASP's gap with the supercell's PAW files differs from our DFT code's in HSE06 by +0.010 eV (+1.1%), and in DD-RSH-CAM by +0.031 eV (+3.5%).", "DD-RSH-CAM's share of exact exchange comes from the electronic permittivity in r²SCAN, and wasn't made self-consistent. Fitted to the screening in the random-phase approximation on r²SCAN's bands, its inverse range is 1.23 Å⁻¹.", "The search can still miss a lower structure. In 91 settled defects of a random sample, twelve further random starting structures at each charge that they held lowered the least energy at some Fermi level by over 0.1 eV in 11, in r²SCAN's first supercell. The median of those falls was 0.4 eV (17% of the gap), and the largest 1.9 eV. Counting unstable charges too, 27 of 424 states fell by over 0.1 eV. This record's values include no such further random structures.", "To scale any error here, 0.1 eV is 11% of this crystal's gap in HSE06. The tests and other runs of ours that the methods' notes cite mostly used earlier builds of the programs."], "on r²SCAN": ["Aligned by the mean electrostatic potential, HSE06's valence-band top lies 0.23 eV below r²SCAN's, and its conduction-band bottom 0.12 eV above r²SCAN's, whose gap is 0.57 eV with the supercell's settings. Unless it is said below, a deep level stays put while those edges move, so its depth changes by that edge's shift.", "With r²SCAN, VASP also relaxed the states that are stable or nearly so in a larger supercell, of 96 atoms whose images lie 13.5 Å apart, and corrected them likewise. That changed their energies by −0.01 eV at 0. In that cell they and the perfect crystal were last relaxed with four k-points in place of one, which by itself changed their energies by up to 0.01 eV. The results include those changes, while the structures are the first cell's. Any other charge takes the change of the nearest one that was repeated. Counting from the valence-band top, the first cell alone gave no level in the gap.", "The defect is neutral at every Fermi level, with no level in the gap.", "These energies put the crystal 8 meV per atom above its competing phases of other formulas, which is within the functional's error, so it is taken as level with them, which narrows the chemical potentials' range or fixes them.", "The chemical potentials rest on energies at 0 K in r²SCAN, by our DFT code, of the elements, the host and any competing phases, each relaxed within its symmetry and searched for lower magnetic states in small cells. Those phases were picked from lists of known and predicted crystals by earlier calculations and learned potentials' estimates, so one may have been missed. Unmeasured cells that seem to be only the host with a little of the guest weren't counted."], "on HSE06": ["Our DFT code then relaxed the perfect cell and one of the defect's structures in HSE06, on the same lattice. The perfect cell's atoms hardly moved. The valence-band top and the gap of 0.91 eV are HSE06's by our DFT code for the crystal's own cell, whose atoms were relaxed likewise, but on a k-mesh and with its symmetry kept. That narrowed the gap by 0.01 eV.", "At each structure's end our DFT code searched for a lower electronic state, with the net spin free. The atoms were held in that search, so it can miss a state that is lower only once they have moved. For the states that count it found none more than 0.03 eV lower.", "With r²SCAN, VASP also relaxed the states that are stable or nearly so in a larger supercell, of 96 atoms whose images lie 13.5 Å apart, and corrected them likewise. That changed their energies by −0.01 eV at 0. In that cell they and the perfect crystal were last relaxed with four k-points in place of one, which by itself changed their energies by up to 0.01 eV. HSE06 wasn't run in that cell, and its energies at those charges are given the same changes. Any other charge takes the change of the nearest one that was repeated.", "The defect is neutral at every Fermi level, with no level found in the gap. No positive state was found to be stable in the gap. No negative state was found to be stable in the gap.", "Counting from the valence-band top, the study from r²SCAN's energies, in HSE06's gap of 0.92 eV on r²SCAN's structure, has no level in the gap.", "The defect's own relaxation in HSE06 gained 0.00 eV at 0."], "on DD-RSH-CAM": ["Our DFT code then relaxed the perfect cell and one of the defect's structures in DD-RSH-CAM, on the same lattice. The perfect cell's atoms hardly moved. The valence-band top and the gap of 0.86 eV are DD-RSH-CAM's by our DFT code for the crystal's own cell, whose atoms were relaxed likewise, but on a k-mesh and with its symmetry kept. That narrowed the gap by 0.03 eV. DD-RSH-CAM's share of exact exchange falls from 100% at short range to 8% at long range, which is the inverse of the crystal's electronic permittivity, and is half way between at 0.4 Å.", "At each structure's end our DFT code searched for a lower electronic state, with the net spin free. The atoms were held in that search, so it can miss a state that is lower only once they have moved. For the states that count it found none more than 0.03 eV lower.", "With r²SCAN, VASP also relaxed the states that are stable or nearly so in a larger supercell, of 96 atoms whose images lie 13.5 Å apart, and corrected them likewise. That changed their energies by −0.01 eV at 0. In that cell they and the perfect crystal were last relaxed with four k-points in place of one, which by itself changed their energies by up to 0.01 eV. DD-RSH-CAM wasn't run in that cell, and its energies at those charges are given the same changes. Any other charge takes the change of the nearest one that was repeated.", "The defect is neutral at every Fermi level, with no level found in the gap. No positive state was found to be stable in the gap. No negative state was found to be stable in the gap.", "Counting from the valence-band top, the study from r²SCAN's energies, in HSE06's gap of 0.9 eV, has no level in the gap.", "The defect's own relaxation in DD-RSH-CAM gained 0.00 eV at 0."]}, "run_times": ["HSE06 single point, with a search for lower states, in our DFT code (48 atoms): 65 s on 8 vCPUs (AMD EPYC).", "HSE06 relaxation, with a search for lower states, in our DFT code, 2 runs (48 atoms): 29 to 70 s each on 8 vCPUs (AMD EPYC).", "HSE06 band edges of the host in our DFT code (4 atoms): 4 s on 16 vCPUs (AMD EPYC).", "HSE06 relaxation of the host's own cell in our DFT code (4 atoms): 11 s on 8 vCPUs (Intel Xeon).", "HSE06 band edges of the host in our DFT code (4 atoms): 14 s on 8 vCPUs (Intel Xeon).", "DD-RSH-CAM single point, with a search for lower states, in our DFT code (48 atoms): 68 s on 8 vCPUs (AMD EPYC).", "DD-RSH-CAM relaxation, with a search for lower states, in our DFT code, 2 runs (48 atoms): 33 to 101 s each on 8 vCPUs (AMD EPYC).", "DD-RSH-CAM band edges of the host in our DFT code (4 atoms): 4 s on 16 vCPUs (AMD EPYC).", "DD-RSH-CAM relaxation of the host's own cell in our DFT code (4 atoms): 11 s on 8 vCPUs (AMD EPYC).", "DD-RSH-CAM band edges of the host in our DFT code (4 atoms): 12 s on 8 vCPUs (Intel Xeon).", "HSE06 single point of a reference in our DFT code, 2 runs (2 atoms): 12 to 16 s each on 8 vCPUs (AMD EPYC).", "r²SCAN single point, with a search for lower states, in our DFT code, 2 runs (48 atoms): 25 to 60 s each on 8 vCPUs (AMD EPYC, Intel Xeon).", "r²SCAN single point of a reference in our DFT code, 2 runs (2 atoms): 4 to 5 s each on 8 vCPUs (AMD EPYC)."]}